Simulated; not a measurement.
{"property": "adsorption energy", "adsorbate": "MeOH", "adsorbate_name": "methanol", "adsorbate_formula": "CH4O", "surface": "bare Rh(111)", "series": ["Adsorption of water and the alcohols, ROH, on bare Rh(111), changing the group R", "Adsorption of MeOH on the close-packed faces of bare metals, changing the metal"], "definition": "The energy of the slab with one adsorbate, less those of the relaxed clean slab and the free adsorbate, so that a negative one means binding. It has no zero-point, thermal or spin–orbit term.", "method": "Plane-wave PAW DFT, with a dipole correction and Gaussian smearing of 0.2 eV, extrapolated to none. r²SCAN+rVV10 relaxed the slabs at a cutoff of 570 eV with a shifted 2×2 mesh, and their energies are single points with a Γ-centred 3×3 mesh. rev-vdW-DF2, vdW-DF2 and RPBE each relaxed the lowest structure and its references again, with no search of its own (so a looser form may be lower in it) and with the slab scaled to its own lattice, at 510 eV (570 for vdW-DF2). The free adsorbate is in a box, at Γ with 0.01 eV of smearing. The DFT code's cutoffs are the middle of a smooth edge, and its single points have its search for lower electronic states. The slab's runs have no spin, though r²SCAN+rVV10 would lower the clean one's free energy at this smearing by 0.10 eV by making it magnetic, which is probably an artefact.", "slab": "The slab was cut from the bulk crystal, with 4 atomic layers. The lowest 2 are held at the bulk's places. Its cell has 64 Rh, and one adsorbate on one side, which is 1.01 per nm².", "search": "The learned potential PET-MAD with D3 and another learned potential proposed poses from 208 starts and 48 further moves. DFT took a few steps in 10 trials, and went on to relax 4. The search was for the whole molecule, and didn't look for its reactions, whose products may lie much lower. Starts were put in contact, so a barrier may lie between the gas and a structure here.", "known_errors": "Against 16 measured energies of NH₃ and small organic molecules on Cu, Ag, Au and Pt, r²SCAN+rVV10 failed our check. It missed them by 0.22 eV on average (31% of their mean), always binding too strongly, and changes between like cases by 0.22 eV (42%). The other methods' errors in the energies were 11% in rev-vdW-DF2, 34% in vdW-DF2 and 55% in RPBE (4 cases). Against the RPA on its own structures, on Cu, Ru, Mo and TiN, r²SCAN+rVV10 bound molecules more strongly by 0.42 eV on average (44%, in 38 cases), and atoms and radicals by 0.45 eV (12%, in 17). rev-vdW-DF2 did so by 21% and 13%. In 70 random cases, two searches that were at least as thorough as this one differed by over 0.05 eV in five (by up to 1.2 eV, or about 50%), and in a sixth only one of them found a minimum with the molecule whole. So a lower structure is missed in a few per cent or more. In 25 cases, 1.3 to 2 times the area moved the energy by 0.02 eV on average (1%), and 0.19 at most. On ten metallic faces two more held layers moved CO's and O's energies by 0.06 eV on average (2%), and by 0.13 at most.", "adsorption_energy_eV": {"r²SCAN+rVV10": -0.82, "rev-vdW-DF2": -0.66, "vdW-DF2": -0.52, "RPBE": -0.11}, "agreement": "The 4 functionals agree on the sign. They span 0.71 eV, or 87% of r²SCAN+rVV10's value.", "in_r²SCAN+rVV10": {"geometry": {"about": "A bond here is a distance within 0.4 Å of the sum of two covalent radii, or 0.3 Å with H.", "binding": "Its O is bonded to 1 Rh of the surface.", "bonds_to_the_surface": {"adsorbate O (which had bonds to 1 C and 1 H) to surface Rh": {"ang": [2.21], "bond_index_ICOBI": [0.21]}}, "height_of_its_lowest_O_over_the_outermost_Rh_ang": 2.28, "its_most_changed_bonds_free_and_adsorbed_ang": {"C–O": [[1.42, 1.442]], "O–H": [[0.96, 0.969]], "C–H": [[1.095, 1.091], [1.088, 1.089], [1.095, 1.095]]}, "angles_free_and_adsorbed_deg": {"at its bonded O": [[108.1], [109.1]]}, "largest_move_in_the_slab_but_for_H_ang": {"Rh": 0.07}, "shortest_distance_to_its_periodic_images_ang": 7.94}, "parts_of_the_energy_eV": {"straining_the_slab": 0.03, "straining_the_adsorbate": 0.02, "joining_the_two_in_those_shapes": -0.87}, "rVV10's_term_within_the_whole_eV": -0.25, "bader_charges_e": {"net_on_the_adsorbate's_atoms": 0.05, "at_its_closest_bonds_before_and_after": {"adsorbate O (which had bonds to 1 C and 1 H)": [-1.11, -1.1], "surface Rh": [-0.06, 0.12]}}, "dipole_of_the_free_adsorbate_debye": 1.6, "work_function_clean_and_covered_eV": [5.23, 4.43], "d_band_centre_of_the_clean_site_from_the_fermi_level_eV": {"Rh": -1.91}, "vibrations": {"about": "Harmonic and unscaled. The slab is fixed but for atoms bonded to the adsorbate (unless 6.5 or more times as heavy as their partner), so some modes are partly the slab's. The zero-point change is with all of it fixed. The adsorbed list has only modes with over 12% of their kinetic energy on the adsorbate. Modes against the surface are rough, and those under 100 cm⁻¹ aren't listed.", "free_per_cm": [3829, 3113, 3035, 2982, 1507, 1494, 1472, 1373, 1172, 1082, 1041, 301], "adsorbed_per_cm": [3676, 3119, 3075, 2983, 1476, 1467, 1446, 1333, 1158, 1065, 983, 512, 287, 197, 191, 128], "change_of_zero_point_energy_on_adsorption_eV": 0.04}, "structure": {"about": "In Å, from the slab's nearest atom, with z along the outward normal.", "cell_ang": [[10.714, 0.0, 0.0], [-5.357, 9.279, 0.0], [0.0, 0.0, 23.0]], "adsorbate": ["C 0.90 0.68 2.97", "O -0.13 0.02 2.21", "H 1.02 1.72 2.64", "H 0.65 0.64 4.03", "H 1.82 0.14 2.77", "H -0.97 0.49 2.34"], "nearest_atoms_of_the_slab": ["Rh 0.00 0.00 0.00", "Rh 1.34 2.34 -0.08", "Rh 2.69 0.00 -0.08", "Rh -2.70 0.00 -0.08", "Rh -1.36 2.34 -0.08", "Rh -1.35 -2.32 -0.08", "Rh 1.34 -2.33 -0.08", "Rh 4.01 2.32 -0.07", "Rh -0.01 4.64 -0.07", "Rh -4.03 2.32 -0.07"]}}, "as_the_other_functionals_relaxed_it": {"rev-vdW-DF2": {"lattice_longer_by_percent": 0.6, "bond_from_its_O_to_Rh_ang": 2.24}, "vdW-DF2": {"lattice_longer_by_percent": 4.3, "bond_from_its_O_to_Rh_ang": 2.36}, "RPBE": {"lattice_longer_by_percent": 1.7, "bond_from_its_O_to_Rh_ang": 2.43}}, "orbital_levels_from_the_vacuum_eV": {"about": "An empty level within 1.2 eV of the vacuum is left out.", "r²SCAN+rVV10": {"free_adsorbate": {"highest_filled": -6.6}}}, "runs_below": "They are those on the slab with its adsorbate, and any that ran out of memory. The references' had like inputs, and are left out with their warnings. The first steps were stopped after six on purpose, which the DFT code can call a failure.", "run_times": ["relaxations with a learned potential, and not DFT (70 atoms): 10 s on one shared H100.", "search for poses with the learned potential PET-MAD-S 1.6.0 and D3 (70 atoms): 979 s on 16 vCPUs (AMD EPYC).", "r²SCAN+rVV10 first steps from several poses in the DFT code, 3 runs (70 atoms): 333 to 2,438 s each on 8 vCPUs (AMD EPYC, Intel Xeon).", "r²SCAN+rVV10 relaxation, 3 runs (70 atoms): 274 to 702 s each on 8 vCPUs (AMD EPYC, Intel Xeon).", "r²SCAN+rVV10 forces at displaced structures, for vibrations, in the DFT code (70 atoms): 2,435 s on 8 vCPUs (AMD EPYC).", "r²SCAN+rVV10 single point (70 atoms): 643 s on 8 vCPUs (AMD EPYC).", "rev-vdW-DF2 relaxation (70 atoms): 175 s on 8 vCPUs (Intel Xeon).", "rev-vdW-DF2 single point (70 atoms): 86 s on 8 vCPUs (AMD EPYC).", "vdW-DF2 relaxation (70 atoms): 541 s on 8 vCPUs (AMD EPYC).", "vdW-DF2 single point (70 atoms): 93 s on 8 vCPUs (AMD EPYC).", "RPBE relaxation (70 atoms): 164 s on 8 vCPUs (AMD EPYC).", "RPBE single point (70 atoms): 73 s on 8 vCPUs (AMD EPYC)."]}